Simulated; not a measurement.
{"formula": "Ti5Sn2P2", "space_group": "Cmce", "property": "electric field gradients and quadrupole couplings", "method": {"name": "r²SCAN", "program": "dft", "known_error": "In our tests on 74 crystals, 83 quadrupole couplings of various elements lay typically 10% from the measured ones, and within 25% four times in five, though small ones can be far off."}, "notes": ["The gradients are for atoms at rest. Vzz is the tensor's principal value of largest size. A coupling is the size of eQVzz/h, for the isotope's tabulated quadrupole moment Q (Stone, IAEA, INDC(NDS)-0833, 2021). A site's number counts its element's sites in the structure's order.", "Spin–orbit coupling is left out, which can move the gradients at and beside Sn. In our tests it moved some heavy elements' by next to nothing, and Bi's in Bi₂Se₃ by over half.", "The remaining notes are on the crystal's structure and ground state.", "r²SCAN puts grey tin, the reference for Sn, about 0.1 eV per atom too far below white tin, the metal (against the real difference in Mehl et al., arXiv:2010.07168). So a metal's formation energy can be about 0.1 eV too high for each Sn atom, as our fit to measured intermetallics also finds, with a wide scatter. That changes its energy above the hull only where elemental Sn is a competing phase."], "caution": "Some of these results are doubtful; see the notes after them.", "values": {"sites": {"Ti1": {"Vzz_1e21_V_per_m2": -0.87, "asymmetry": 0.3, "Vzz_axis": "at 50° to its shortest bond (to P)", "isotope": "49Ti", "quadrupole_coupling_size_MHz": 5.18, "highest_NQR_line_MHz": 1.1}, "Ti2": {"Vzz_1e21_V_per_m2": -2.09, "asymmetry": 0.41, "Vzz_axis": "towards a neighbouring P", "isotope": "49Ti", "quadrupole_coupling_size_MHz": 12.5, "highest_NQR_line_MHz": 2.63}, "Sn": {"Vzz_1e21_V_per_m2": 18.4, "asymmetry": 0.9}, "P": {"Vzz_1e21_V_per_m2": 2.31, "asymmetry": 0.9}}}, "structure": {"cell": {"a": 13.455, "b": 6.829, "c": 6.703}, "sites": [["Ti", "4a", 0, 0, 0], ["Ti", "16g", 0.1116, 0.159, 0.3355], ["Sn", "8d", 0.2152, 0, 0], ["P", "8f", 0, 0.1346, 0.6335]], "relaxed_in": "r²SCAN", "starting_structure": "a calculated one from the Alexandria database"}, "ground_state": {"method": "r²SCAN", "program": "dft", "energy_above_hull_meV_per_atom": 55, "magnetic_order": "none"}, "notes_on_the_results": {"notes": ["At Sn and P, a coarser mesh of k-points may change the gradient by up to a quarter, or by 0.04 × 10²¹ V/m² where it is small.", "Where the asymmetry is near 1, Vzz's sign and axis say little."]}, "run_times": {"this_property": ["r²SCAN single point with electric field gradients, 2 runs (18 atoms): 8 s (288 k-points) and 16 s (640 k-points) on 16 vCPUs (AMD EPYC)."]}}